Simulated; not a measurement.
{"material": "amorphous Al₀.₉Ga₀.₁O₁.₅ on 4H-SiC", "family": "amorphous insulators on GaN and silicon carbide", "design": {"channel": "4H-SiC", "host": "Al", "guest": "Ga", "share": 0.1, "nitrogen": 0}, "what": "one periodic stack of amorphous Al₀.₉Ga₀.₁O₁.₅ and 4H-SiC(0001), with two interfaces", "formula": "Al41Ga5C120H24O81Si120", "method": "Quenched from the melt with the learned potential PET-MAD, and partly relaxed in r²SCAN with the channel's inner planes held. The barriers use this stack's line-up, HSE06 edges for the channel, and dielectric-dependent PBE0 edges for the vibrating glass. The channel is two mirrored halves, whose backs are capped with hydrogen and face each other across a gap.", "check_against_measurements": {"summary": "Barriers for holes were compared with 18 photoemission values from three groups, mostly of simple oxides on GaN. A change of insulator within one group's values was 0.63 eV off, against 1.03 eV for predicting no change, but among the metal oxides alone it was hardly better than predicting no change. Barriers for electrons failed the same check (1.6 eV off, no better than no change), and oxynitrides, the interface's own dipole and the other properties are unchecked.", "properties": {"barrier for holes": {"bar": "missed, with an error in a change of 0.63 eV, where 0.5 was allowed and predicting no change gives 1.03", "least_change_taken_as_resolved": "0.65 eV"}}, "failed": {"barrier for electrons": "an error in a change of 1.63 eV, against a bar of 0.50 and 1.60 for predicting no change"}}, "caveats": ["The hybrid's gaps of these glasses can miss those of real films by about 2 eV either way. Silica's is 9.9 eV against a measured 8.9 (Afanas'ev and Stesmans, 2000), and MgO's barriers on GaN are 2.3 eV for holes and 0.1 for electrons, against a measured 1.2 and 2.8 (Supardan and colleagues, 2019)."], "caution": "Some of these results are doubtful; see the notes after them.", "against_photoemission": "This very pair wasn't compared. In the check's Al₂O₃ on 4H-SiC, the insulator's conduction edge over the channel's valence edge is 0.82 eV below one group's measured value, and the barrier for holes is 0.71 eV above one group's measured value. This design may miss by another amount.", "quench_ps": 13.8, "barriers_ev": {"electrons": 0.337, "holes": 3.324}, "r2scan_gap_at_one_k_point_ev": 2.51, "largest_force_left_ev_angstrom": 0.941, "structure_from_learned_potential": {"lattice_angstrom": [[9.228, 5.328, 0.0], [-9.228, 5.328, 0.0], [0.0, 0.0, 44.813]], "sites_fractional": [["Si", 0.9981, 0.5052, 0.6114], ["Si", 0.1644, 0.8342, 0.6117], ["Si", 0.0015, 0.0059, 0.6115], ["Si", 0.1674, 0.3378, 0.6106], ["Si", 0.3332, 0.6711, 0.6111], ["Si", 0.3363, 0.1721, 0.6114], ["Si", 0.4978, 0.5016, 0.61], ["Si", 0.6666, 0.8327, 0.6147], ["Si", 0.4988, 0.0062, 0.6123], ["Si", 0.6658, 0.3354, 0.6115], ["Si", 0.8332, 0.6717, 0.6112], ["Si", 0.8366, 0.1719, 0.6127], ["C", 0.1662, 0.6695, 0.5975], ["C", 0.3313, 0.0014, 0.5978], ["C", 0.1677, 0.17, 0.5973], ["C", 0.332, 0.5048, 0.5966], ["C", 0.5031, 0.8383, 0.5992], ["C", 0.5015, 0.3363, 0.5965], ["C", 0.6665, 0.6705, 0.598], ["C", 0.8311, 0.0011, 0.5991], ["C", 0.6679, 0.1686, 0.5982], ["C", 0.8317, 0.5036, 0.5975], ["C", 0.001, 0.838, 0.5977], ["C", 0.9999, 0.338, 0.5977], ["Si", 0.1665, 0.6669, 0.5553], ["Si", 0.3327, 0.0001, 0.5555], ["Si", 0.1669, 0.1669, 0.5553], ["Si", 0.3327, 0.5008, 0.555], ["Si", 0.5014, 0.8345, 0.556], ["Si", 0.5004, 0.3338, 0.555], ["Si", 0.6668, 0.6678, 0.5556], ["Si", 0.832, 0.9997, 0.556], ["Si", 0.6669, 0.1666, 0.5557], ["Si", 0.8326, 0.5004, 0.5554], ["Si", 0.0006, 0.8344, 0.5554], ["Si", 0.9998, 0.3342, 0.5554], ["C", 0.1667, 0.5, 0.5414], ["C", 0.3333, 0.8333, 0.5414], ["C", 0.1667, 1.0, 0.5414], ["C", 0.3333, 0.3333, 0.5414], ["C", 0.5, 0.6667, 0.5414], ["C", 0.5, 0.1667, 0.5414], ["C", 0.6667, 0.5, 0.5414], ["C", 0.8333, 0.8333, 0.5414], ["C", 0.6667, 1.0, 0.5414], ["C", 0.8333, 0.3333, 0.5414], ["C", 0.0, 0.6667, 0.5414], ["C", 0.0, 0.1667, 0.5414], ["Si", 0.1667, 0.5, 0.4992], ["Si", 0.3333, 0.8333, 0.4992], ["Si", 0.1667, 1.0, 0.4992], ["Si", 0.3333, 0.3333, 0.4992], ["Si", 0.5, 0.6667, 0.4992], ["Si", 0.5, 0.1667, 0.4992], ["Si", 0.6667, 0.5, 0.4992], ["Si", 0.8333, 0.8333, 0.4992], ["Si", 0.6667, 1.0, 0.4992], ["Si", 0.8333, 0.3333, 0.4992], ["Si", 0.0, 0.6667, 0.4992], ["Si", 0.0, 0.1667, 0.4992], ["C", 0.1667, 0.6667, 0.4851], ["C", 0.3333, 0.0, 0.4851], ["C", 0.1667, 0.1667, 0.4851], ["C", 0.3333, 0.5, 0.4851], ["C", 0.5, 0.8333, 0.4851], ["C", 0.5, 0.3333, 0.4851], ["C", 0.6667, 0.6667, 0.4851], ["C", 0.8333, 0.0, 0.4851], ["C", 0.6667, 0.1667, 0.4851], ["C", 0.8333, 0.5, 0.4851], ["C", 0.0, 0.8333, 0.4851], ["C", 0.0, 0.3333, 0.4851], ["Si", 0.1667, 0.6667, 0.443], ["Si", 0.3333, 0.0, 0.443], ["Si", 0.1667, 0.1667, 0.443], ["Si", 0.3333, 0.5, 0.443], ["Si", 0.5, 0.8333, 0.443], ["Si", 0.5, 0.3333, 0.443], ["Si", 0.6667, 0.6667, 0.443], ["Si", 0.8333, 0.0, 0.443], ["Si", 0.6667, 0.1667, 0.443], ["Si", 0.8333, 0.5, 0.443], ["Si", 0.0, 0.8333, 0.443], ["Si", 0.0, 0.3333, 0.443], ["C", 1.0, 0.5, 0.429], ["C", 0.1667, 0.8333, 0.429], ["C", 0.0, 0.0, 0.429], ["C", 0.1667, 0.3333, 0.429], ["C", 0.3333, 0.6667, 0.429], ["C", 0.3333, 0.1667, 0.429], ["C", 0.5, 0.5, 0.429], ["C", 0.6667, 0.8333, 0.429], ["C", 0.5, 1.0, 0.429], ["C", 0.6667, 0.3333, 0.429], ["C", 0.8333, 0.6667, 0.429], ["C", 0.8333, 0.1667, 0.429], ["Si", 1.0, 0.5, 0.3868], ["Si", 0.1667, 0.8333, 0.3868], ["Si", 0.0, 0.0, 0.3868], ["Si", 0.1667, 0.3333, 0.3868], ["Si", 0.3333, 0.6667, 0.3868], ["Si", 0.3333, 0.1667, 0.3868], ["Si", 0.5, 0.5, 0.3868], ["Si", 0.6667, 0.8333, 0.3868], ["Si", 0.5, 1.0, 0.3868], ["Si", 0.6667, 0.3333, 0.3868], ["Si", 0.8333, 0.6667, 0.3868], ["Si", 0.8333, 0.1667, 0.3868], ["C", 0.1667, 0.6667, 0.3727], ["C", 0.3333, 0.0, 0.3727], ["C", 0.1667, 0.1667, 0.3727], ["C", 0.3333, 0.5, 0.3727], ["C", 0.5, 0.8333, 0.3727], ["C", 0.5, 0.3333, 0.3727], ["C", 0.6667, 0.6667, 0.3727], ["C", 0.8333, 0.0, 0.3727], ["C", 0.6667, 0.1667, 0.3727], ["C", 0.8333, 0.5, 0.3727], ["C", 0.0, 0.8333, 0.3727], ["C", 0.0, 0.3333, 0.3727], ["H", 0.1667, 0.6667, 0.3488], ["H", 0.3333, 0.0, 0.3488], ["H", 0.1667, 0.1667, 0.3488], ["H", 0.3333, 0.5, 0.3488], ["H", 0.5, 0.8333, 0.3488], ["H", 0.5, 0.3333, 0.3488], ["H", 0.6667, 0.6667, 0.3488], ["H", 0.8333, 0.0, 0.3488], ["H", 0.6667, 0.1667, 0.3488], ["H", 0.8333, 0.5, 0.3488], ["H", 0.0, 0.8333, 0.3488], ["H", 0.0, 0.3333, 0.3488], ["Si", 0.0041, 0.5052, 0.9994], ["Si", 0.1708, 0.8355, 0.0001], ["Si", 0.0001, 0.0027, 0.9985], ["Si", 0.1683, 0.3377, 0.0019], ["Si", 0.3386, 0.6724, 0.0001], ["Si", 0.3319, 0.1695, 0.9999], ["Si", 0.4971, 0.5059, 0.9982], ["Si", 0.67, 0.8431, 0.0014], ["Si", 0.5016, 0.0049, 0.0011], ["Si", 0.6663, 0.3356, 0.9994], ["Si", 0.8282, 0.6604, 0.9961], ["Si", 0.8392, 0.1735, 0.0017], ["C", 0.1708, 0.6708, 0.0142], ["C", 0.3333, 0.0032, 0.0146], ["C", 0.1652, 0.1671, 0.0141], ["C", 0.3349, 0.505, 0.0143], ["C", 0.5016, 0.8377, 0.0148], ["C", 0.4988, 0.3383, 0.0129], ["C", 0.6673, 0.6705, 0.0122], ["C", 0.8375, 0.0046, 0.0148], ["C", 0.669, 0.1703, 0.0141], ["C", 0.8346, 0.5018, 0.0133], ["C", 0.9982, 0.8322, 0.0106], ["C", 0.0025, 0.3394, 0.0149], ["Si", 0.1675, 0.6674, 0.0562], ["Si", 0.3331, 0.0004, 0.0564], ["Si", 0.1661, 0.1661, 0.0562], ["Si", 0.334, 0.501, 0.0563], ["Si", 0.4999, 0.8338, 0.0566], ["Si", 0.4997, 0.3346, 0.0555], ["Si", 0.6669, 0.6667, 0.0553], ["Si", 0.8344, 0.0007, 0.0565], ["Si", 0.6671, 0.1675, 0.0562], ["Si", 0.8336, 0.5006, 0.0555], ["Si", 0.9992, 0.8327, 0.055], ["Si", 0.0002, 0.3347, 0.0566], ["C", 0.1667, 0.5, 0.0701], ["C", 0.3333, 0.8333, 0.0701], ["C", 0.1667, 1.0, 0.0701], ["C", 0.3333, 0.3333, 0.0701], ["C", 0.5, 0.6667, 0.0701], ["C", 0.5, 0.1667, 0.0701], ["C", 0.6667, 0.5, 0.0701], ["C", 0.8333, 0.8333, 0.0701], ["C", 0.6667, 1.0, 0.0701], ["C", 0.8333, 0.3333, 0.0701], ["C", 0.0, 0.6667, 0.0701], ["C", 0.0, 0.1667, 0.0701], ["Si", 0.1667, 0.5, 0.1124], ["Si", 0.3333, 0.8333, 0.1124], ["Si", 0.1667, 1.0, 0.1124], ["Si", 0.3333, 0.3333, 0.1124], ["Si", 0.5, 0.6667, 0.1124], ["Si", 0.5, 0.1667, 0.1124], ["Si", 0.6667, 0.5, 0.1124], ["Si", 0.8333, 0.8333, 0.1124], ["Si", 0.6667, 1.0, 0.1124], ["Si", 0.8333, 0.3333, 0.1124], ["Si", 0.0, 0.6667, 0.1124], ["Si", 0.0, 0.1667, 0.1124], ["C", 0.1667, 0.6667, 0.1264], ["C", 0.3333, 0.0, 0.1264], ["C", 0.1667, 0.1667, 0.1264], ["C", 0.3333, 0.5, 0.1264], ["C", 0.5, 0.8333, 0.1264], ["C", 0.5, 0.3333, 0.1264], ["C", 0.6667, 0.6667, 0.1264], ["C", 0.8333, 0.0, 0.1264], ["C", 0.6667, 0.1667, 0.1264], ["C", 0.8333, 0.5, 0.1264], ["C", 0.0, 0.8333, 0.1264], ["C", 0.0, 0.3333, 0.1264], ["Si", 0.1667, 0.6667, 0.1686], ["Si", 0.3333, 0.0, 0.1686], ["Si", 0.1667, 0.1667, 0.1686], ["Si", 0.3333, 0.5, 0.1686], ["Si", 0.5, 0.8333, 0.1686], ["Si", 0.5, 0.3333, 0.1686], ["Si", 0.6667, 0.6667, 0.1686], ["Si", 0.8333, 0.0, 0.1686], ["Si", 0.6667, 0.1667, 0.1686], ["Si", 0.8333, 0.5, 0.1686], ["Si", 0.0, 0.8333, 0.1686], ["Si", 0.0, 0.3333, 0.1686], ["C", 1.0, 0.5, 0.1825], ["C", 0.1667, 0.8333, 0.1825], ["C", 0.0, 0.0, 0.1825], ["C", 0.1667, 0.3333, 0.1825], ["C", 0.3333, 0.6667, 0.1825], ["C", 0.3333, 0.1667, 0.1825], ["C", 0.5, 0.5, 0.1825], ["C", 0.6667, 0.8333, 0.1825], ["C", 0.5, 1.0, 0.1825], ["C", 0.6667, 0.3333, 0.1825], ["C", 0.8333, 0.6667, 0.1825], ["C", 0.8333, 0.1667, 0.1825], ["Si", 1.0, 0.5, 0.2247], ["Si", 0.1667, 0.8333, 0.2247], ["Si", 0.0, 0.0, 0.2247], ["Si", 0.1667, 0.3333, 0.2247], ["Si", 0.3333, 0.6667, 0.2247], ["Si", 0.3333, 0.1667, 0.2247], ["Si", 0.5, 0.5, 0.2247], ["Si", 0.6667, 0.8333, 0.2247], ["Si", 0.5, 1.0, 0.2247], ["Si", 0.6667, 0.3333, 0.2247], ["Si", 0.8333, 0.6667, 0.2247], ["Si", 0.8333, 0.1667, 0.2247], ["C", 0.1667, 0.6667, 0.2388], ["C", 0.3333, 0.0, 0.2388], ["C", 0.1667, 0.1667, 0.2388], ["C", 0.3333, 0.5, 0.2388], ["C", 0.5, 0.8333, 0.2388], ["C", 0.5, 0.3333, 0.2388], ["C", 0.6667, 0.6667, 0.2388], ["C", 0.8333, 0.0, 0.2388], ["C", 0.6667, 0.1667, 0.2388], ["C", 0.8333, 0.5, 0.2388], ["C", 0.0, 0.8333, 0.2388], ["C", 0.0, 0.3333, 0.2388], ["H", 0.1667, 0.6667, 0.2627], ["H", 0.3333, 0.0, 0.2627], ["H", 0.1667, 0.1667, 0.2627], ["H", 0.3333, 0.5, 0.2627], ["H", 0.5, 0.8333, 0.2627], ["H", 0.5, 0.3333, 0.2627], ["H", 0.6667, 0.6667, 0.2627], ["H", 0.8333, 0.0, 0.2627], ["H", 0.6667, 0.1667, 0.2627], ["H", 0.8333, 0.5, 0.2627], ["H", 0.0, 0.8333, 0.2627], ["H", 0.0, 0.3333, 0.2627], ["O", 0.9439, 0.789, 0.6958], ["O", 0.3955, 0.8237, 0.7569], ["O", 0.3231, 0.1516, 0.9635], ["O", 0.3956, 0.0754, 0.7666], ["O", 0.0336, 0.121, 0.8562], ["O", 0.7855, 0.3269, 0.8122], ["Al", 0.5427, 0.7366, 0.9377], ["Ga", 0.2161, 0.2036, 0.8374], ["O", 0.6683, 0.8685, 0.9651], ["Al", 0.3843, 0.6456, 0.7671], ["Al", 0.7258, 0.9533, 0.7812], ["O", 0.5103, 0.592, 0.7532], ["Al", 0.0619, 0.8273, 0.727], ["O", 0.2057, 0.4931, 0.7508], ["O", 0.6572, 0.4775, 0.7359], ["O", 0.6658, 0.8136, 0.6537], ["Al", 0.8739, 0.9927, 0.8383], ["O", 0.8946, 0.5594, 0.8374], ["O", 0.0286, 0.3591, 0.8039], ["O", 0.9956, 0.0144, 0.9611], ["Al", 0.8461, 0.2467, 0.7849], ["O", 0.1839, 0.6665, 0.9086], ["O", 0.8396, 0.0755, 0.8083], ["Al", 0.623, 0.7311, 0.8808], ["O", 0.442, 0.8272, 0.6947], ["O", 0.8772, 0.3666, 0.7505], ["O", 0.0508, 0.9472, 0.9037], ["O", 0.71, 0.9063, 0.8586], ["O", 0.6805, 0.1598, 0.9199], ["Al", 0.0355, 0.3754, 0.7329], ["O", 0.1969, 0.837, 0.9623], ["Ga", 0.5343, 0.8678, 0.8374], ["O", 0.0281, 0.5254, 0.9635], ["O", 0.3545, 0.1921, 0.6474], ["O", 0.4604, 0.3183, 0.6933], ["Al", 0.4823, 0.4564, 0.721], ["O", 0.022, 0.2188, 0.7539], ["Al", 0.8661, 0.8713, 0.6731], ["O", 0.1695, 0.2971, 0.9131], ["O", 0.8487, 0.6939, 0.6476], ["O", 0.477, 0.0109, 0.649], ["Al", 0.1706, 0.3608, 0.7818], ["O", 0.4811, 0.6741, 0.8509], ["Al", 0.3799, 0.2248, 0.7757], ["Al", 0.0224, 0.1886, 0.6743], ["O", 0.0034, 0.7614, 0.7623], ["O", 0.2347, 0.2311, 0.7971], ["O", 0.3535, 0.2966, 0.7429], ["Al", 0.3453, 0.013, 0.9487], ["O", 0.9962, 0.3219, 0.6957], ["Al", 0.477, 0.6982, 0.6741], ["O", 0.1721, 0.331, 0.6469], ["Al", 0.3401, 0.3505, 0.6675], ["O", 0.4978, 0.0176, 0.818], ["Al", 0.0787, 0.2795, 0.8785], ["Al", 0.2881, 0.1565, 0.7133], ["O", 0.7508, 0.6166, 0.7957], ["Al", 0.7731, 0.2789, 0.8912], ["Al", 0.493, 0.9938, 0.7789], ["Al", 0.2011, 0.9745, 0.8847], ["O", 0.8567, 0.1728, 0.9653], ["O", 0.7248, 0.7806, 0.9163], ["Al", 0.9762, 0.0481, 0.736], ["O", 0.4966, 0.0112, 0.9648], ["Al", 0.5161, 0.0049, 0.8971], ["O", 0.4786, 0.4994, 0.6455], ["Al", 0.8975, 0.7926, 0.7859], ["O", 0.6823, 0.0828, 0.7671], ["Al", 0.3127, 0.5431, 0.838], ["Al", 0.6125, 0.5253, 0.7703], ["Al", 0.7657, 0.4013, 0.7248], ["Al", 0.0302, 0.1959, 0.9443], ["Al", 0.7027, 0.4714, 0.938], ["O", 0.49, 0.5262, 0.9613], ["O", 0.4547, 0.6135, 0.9075], ["O", 0.9909, 0.0123, 0.6482], ["Ga", 0.498, 0.158, 0.8426], ["O", 0.244, 0.3735, 0.8556], ["O", 0.1264, 0.0175, 0.7324], ["O", 0.9263, 0.8605, 0.8247], ["O", 0.5912, 0.3658, 0.8472], ["Ga", 0.8505, 0.3417, 0.6734], ["O", 0.1841, 0.7835, 0.7087], ["Al", 0.9704, 0.6619, 0.6718], ["O", 0.379, 0.0474, 0.7009], ["O", 0.1594, 0.8152, 0.6492], ["Ga", 0.3739, 0.4318, 0.9252], ["O", 0.6805, 0.2499, 0.6997], ["O", 0.7799, 0.4447, 0.902], ["O", 0.8888, 0.0816, 0.9179], ["O", 0.3227, 0.5261, 0.7995], ["O", 0.1671, 0.3334, 0.9659], ["O", 0.8605, 0.1896, 0.6494], ["O", 0.3466, 0.6822, 0.9626], ["O", 0.6659, 0.3208, 0.6478], ["Al", 0.9035, 0.9209, 0.9239], ["O", 0.305, 0.1108, 0.8549], ["Al", 0.9243, 0.7273, 0.8517], ["O", 0.5456, 0.3623, 0.7913], ["Al", 0.7155, 0.04, 0.9396], ["O", 0.5617, 0.8944, 0.9183], ["O", 0.3426, 0.6945, 0.6481], ["O", 0.6173, 0.1481, 0.8697], ["O", 0.6613, 0.3371, 0.9636], ["O", 0.808, 0.6347, 0.9597], ["Al", 0.9742, 0.4393, 0.834], ["Al", 0.3626, 0.8863, 0.7227], ["Al", 0.7178, 0.4479, 0.8161], ["O", 0.1906, 0.2196, 0.6916], ["O", 0.5421, 0.421, 0.9125], ["O", 0.899, 0.0198, 0.6993], ["O", 0.8473, 0.9073, 0.7634], ["O", 0.7398, 0.6527, 0.8678], ["O", 0.4215, 0.5407, 0.6954], ["O", 0.4034, 0.869, 0.8675], ["Al", 0.5212, 0.1997, 0.6755], ["O", 0.1686, 0.5805, 0.8458], ["O", 0.8913, 0.5152, 0.6977], ["Al", 0.3267, 0.8542, 0.6681], ["O", 0.94, 0.3276, 0.8705], ["Al", 0.2188, 0.7223, 0.8726], ["Al", 0.1813, 0.6659, 0.946], ["Al", 0.6531, 0.4691, 0.8801], ["O", 0.5594, 0.8219, 0.7965], ["O", 0.9848, 0.516, 0.6478], ["O", 0.111, 0.8063, 0.864], ["O", 0.3516, 0.0094, 0.9094]]}, "structure_after_r2scan": {"lattice_angstrom": [[9.228, 5.328, 0.0], [-9.228, 5.328, 0.0], [0.0, 0.0, 44.813]], "sites_fractional": [["Si", 0.9976, 0.5017, 0.6111], ["Si", 0.1647, 0.8306, 0.6126], ["Si", 0.0001, 0.0021, 0.6113], ["Si", 0.1647, 0.3333, 0.6103], ["Si", 0.3352, 0.6679, 0.6126], ["Si", 0.335, 0.1683, 0.61], ["Si", 0.4932, 0.4961, 0.611], ["Si", 0.6662, 0.8318, 0.6141], ["Si", 0.497, 0.0035, 0.6127], ["Si", 0.665, 0.3333, 0.611], ["Si", 0.8313, 0.6681, 0.6112], ["Si", 0.8343, 0.1678, 0.6121], ["C", 0.1671, 0.6668, 0.5983], ["C", 0.3296, 0.9978, 0.5977], ["C", 0.1659, 0.1663, 0.5969], ["C", 0.33, 0.5011, 0.5968], ["C", 0.5021, 0.8368, 0.5993], ["C", 0.5008, 0.334, 0.5963], ["C", 0.6637, 0.6662, 0.5985], ["C", 0.8313, 0.999, 0.5986], ["C", 0.6664, 0.1661, 0.5981], ["C", 0.8313, 0.5015, 0.5974], ["C", 0.0005, 0.8346, 0.5981], ["C", 0.9984, 0.3348, 0.5975], ["Si", 0.167, 0.6666, 0.5558], ["Si", 0.3322, 0.999, 0.5555], ["Si", 0.1665, 0.1662, 0.5551], ["Si", 0.3324, 0.5004, 0.5552], ["Si", 0.5011, 0.8343, 0.5563], ["Si", 0.5005, 0.3337, 0.5549], ["Si", 0.6659, 0.6666, 0.5558], ["Si", 0.8321, 0.9993, 0.5559], ["Si", 0.6665, 0.166, 0.5557], ["Si", 0.8325, 0.5002, 0.5553], ["Si", 0.0007, 0.8339, 0.5556], ["Si", 0.9998, 0.3339, 0.5554], ["C", 0.1667, 0.5, 0.5414], ["C", 0.3333, 0.8333, 0.5414], ["C", 0.1667, 1.0, 0.5414], ["C", 0.3333, 0.3333, 0.5414], ["C", 0.5, 0.6667, 0.5414], ["C", 0.5, 0.1667, 0.5414], ["C", 0.6667, 0.5, 0.5414], ["C", 0.8333, 0.8333, 0.5414], ["C", 0.6667, 1.0, 0.5414], ["C", 0.8333, 0.3333, 0.5414], ["C", 0.0, 0.6667, 0.5414], ["C", 0.0, 0.1667, 0.5414], ["Si", 0.1667, 0.5, 0.4992], ["Si", 0.3333, 0.8333, 0.4992], ["Si", 0.1667, 1.0, 0.4992], ["Si", 0.3333, 0.3333, 0.4992], ["Si", 0.5, 0.6667, 0.4992], ["Si", 0.5, 0.1667, 0.4992], ["Si", 0.6667, 0.5, 0.4992], ["Si", 0.8333, 0.8333, 0.4992], ["Si", 0.6667, 1.0, 0.4992], ["Si", 0.8333, 0.3333, 0.4992], ["Si", 0.0, 0.6667, 0.4992], ["Si", 0.0, 0.1667, 0.4992], ["C", 0.1667, 0.6667, 0.4851], ["C", 0.3333, 0.0, 0.4851], ["C", 0.1667, 0.1667, 0.4851], ["C", 0.3333, 0.5, 0.4851], ["C", 0.5, 0.8333, 0.4851], ["C", 0.5, 0.3333, 0.4851], ["C", 0.6667, 0.6667, 0.4851], ["C", 0.8333, 0.0, 0.4851], ["C", 0.6667, 0.1667, 0.4851], ["C", 0.8333, 0.5, 0.4851], ["C", 0.0, 0.8333, 0.4851], ["C", 0.0, 0.3333, 0.4851], ["Si", 0.1667, 0.6667, 0.443], ["Si", 0.3333, 0.0, 0.443], ["Si", 0.1667, 0.1667, 0.443], ["Si", 0.3333, 0.5, 0.443], ["Si", 0.5, 0.8333, 0.443], ["Si", 0.5, 0.3333, 0.443], ["Si", 0.6667, 0.6667, 0.443], ["Si", 0.8333, 0.0, 0.443], ["Si", 0.6667, 0.1667, 0.443], ["Si", 0.8333, 0.5, 0.443], ["Si", 0.0, 0.8333, 0.443], ["Si", 0.0, 0.3333, 0.443], ["C", 1.0, 0.5, 0.429], ["C", 0.1667, 0.8333, 0.429], ["C", 0.0, 0.0, 0.429], ["C", 0.1667, 0.3333, 0.429], ["C", 0.3333, 0.6667, 0.429], ["C", 0.3333, 0.1667, 0.429], ["C", 0.5, 0.5, 0.429], ["C", 0.6667, 0.8333, 0.429], ["C", 0.5, 1.0, 0.429], ["C", 0.6667, 0.3333, 0.429], ["C", 0.8333, 0.6667, 0.429], ["C", 0.8333, 0.1667, 0.429], ["Si", 1.0, 0.5, 0.3868], ["Si", 0.1667, 0.8333, 0.3868], ["Si", 0.0, 0.0, 0.3868], ["Si", 0.1667, 0.3333, 0.3868], ["Si", 0.3333, 0.6667, 0.3868], ["Si", 0.3333, 0.1667, 0.3868], ["Si", 0.5, 0.5, 0.3868], ["Si", 0.6667, 0.8333, 0.3868], ["Si", 0.5, 1.0, 0.3868], ["Si", 0.6667, 0.3333, 0.3868], ["Si", 0.8333, 0.6667, 0.3868], ["Si", 0.8333, 0.1667, 0.3868], ["C", 0.1667, 0.6667, 0.3727], ["C", 0.3333, 0.0, 0.3727], ["C", 0.1667, 0.1667, 0.3727], ["C", 0.3333, 0.5, 0.3727], ["C", 0.5, 0.8333, 0.3727], ["C", 0.5, 0.3333, 0.3727], ["C", 0.6667, 0.6667, 0.3727], ["C", 0.8333, 0.0, 0.3727], ["C", 0.6667, 0.1667, 0.3727], ["C", 0.8333, 0.5, 0.3727], ["C", 0.0, 0.8333, 0.3727], ["C", 0.0, 0.3333, 0.3727], ["H", 0.1667, 0.6667, 0.3488], ["H", 0.3333, 0.0, 0.3488], ["H", 0.1667, 0.1667, 0.3488], ["H", 0.3333, 0.5, 0.3488], ["H", 0.5, 0.8333, 0.3488], ["H", 0.5, 0.3333, 0.3488], ["H", 0.6667, 0.6667, 0.3488], ["H", 0.8333, 0.0, 0.3488], ["H", 0.6667, 0.1667, 0.3488], ["H", 0.8333, 0.5, 0.3488], ["H", 0.0, 0.8333, 0.3488], ["H", 0.0, 0.3333, 0.3488], ["Si", 0.0042, 0.5009, 0.9996], ["Si", 0.171, 0.8307, 0.0001], ["Si", 0.0001, 0.997, 0.9994], ["Si", 0.1678, 0.3324, 0.0014], ["Si", 0.3381, 0.6672, 0.0004], ["Si", 0.3328, 0.1645, 0.9995], ["Si", 0.4975, 0.5013, 0.9986], ["Si", 0.6699, 0.8376, 0.0017], ["Si", 0.5026, 1.0, 0.0012], ["Si", 0.6675, 0.3304, 0.9997], ["Si", 0.8284, 0.6545, 0.9965], ["Si", 0.8386, 0.1677, 0.0012], ["C", 0.1707, 0.6667, 0.0143], ["C", 0.334, 0.9991, 0.0144], ["C", 0.1664, 0.1633, 0.014], ["C", 0.334, 0.4997, 0.0143], ["C", 0.5017, 0.8331, 0.0149], ["C", 0.4996, 0.3339, 0.0126], ["C", 0.6679, 0.6662, 0.0123], ["C", 0.8372, 0.0001, 0.0149], ["C", 0.6696, 0.1657, 0.0141], ["C", 0.8348, 0.4971, 0.0136], ["C", 0.9986, 0.8272, 0.0109], ["C", 0.0021, 0.3345, 0.0145], ["Si", 0.1675, 0.6667, 0.0563], ["Si", 0.3332, 0.9997, 0.0563], ["Si", 0.1665, 0.1656, 0.0561], ["Si", 0.3336, 0.5, 0.0563], ["Si", 0.4998, 0.8331, 0.0566], ["Si", 0.4996, 0.3337, 0.0555], ["Si", 0.667, 0.666, 0.0554], ["Si", 0.8342, 0.0001, 0.0566], ["Si", 0.6674, 0.1667, 0.0562], ["Si", 0.8337, 0.4997, 0.0557], ["Si", 0.9992, 0.8316, 0.0551], ["Si", 1.0, 0.3337, 0.0563], ["C", 0.1667, 0.5, 0.0701], ["C", 0.3333, 0.8333, 0.0701], ["C", 0.1667, 1.0, 0.0701], ["C", 0.3333, 0.3333, 0.0701], ["C", 0.5, 0.6667, 0.0701], ["C", 0.5, 0.1667, 0.0701], ["C", 0.6667, 0.5, 0.0701], ["C", 0.8333, 0.8333, 0.0701], ["C", 0.6667, 1.0, 0.0701], ["C", 0.8333, 0.3333, 0.0701], ["C", 0.0, 0.6667, 0.0701], ["C", 0.0, 0.1667, 0.0701], ["Si", 0.1667, 0.5, 0.1124], ["Si", 0.3333, 0.8333, 0.1124], ["Si", 0.1667, 1.0, 0.1124], ["Si", 0.3333, 0.3333, 0.1124], ["Si", 0.5, 0.6667, 0.1124], ["Si", 0.5, 0.1667, 0.1124], ["Si", 0.6667, 0.5, 0.1124], ["Si", 0.8333, 0.8333, 0.1124], ["Si", 0.6667, 1.0, 0.1124], ["Si", 0.8333, 0.3333, 0.1124], ["Si", 0.0, 0.6667, 0.1124], ["Si", 0.0, 0.1667, 0.1124], ["C", 0.1667, 0.6667, 0.1264], ["C", 0.3333, 0.0, 0.1264], ["C", 0.1667, 0.1667, 0.1264], ["C", 0.3333, 0.5, 0.1264], ["C", 0.5, 0.8333, 0.1264], ["C", 0.5, 0.3333, 0.1264], ["C", 0.6667, 0.6667, 0.1264], ["C", 0.8333, 0.0, 0.1264], ["C", 0.6667, 0.1667, 0.1264], ["C", 0.8333, 0.5, 0.1264], ["C", 0.0, 0.8333, 0.1264], ["C", 0.0, 0.3333, 0.1264], ["Si", 0.1667, 0.6667, 0.1686], ["Si", 0.3333, 0.0, 0.1686], ["Si", 0.1667, 0.1667, 0.1686], ["Si", 0.3333, 0.5, 0.1686], ["Si", 0.5, 0.8333, 0.1686], ["Si", 0.5, 0.3333, 0.1686], ["Si", 0.6667, 0.6667, 0.1686], ["Si", 0.8333, 0.0, 0.1686], ["Si", 0.6667, 0.1667, 0.1686], ["Si", 0.8333, 0.5, 0.1686], ["Si", 0.0, 0.8333, 0.1686], ["Si", 0.0, 0.3333, 0.1686], ["C", 1.0, 0.5, 0.1825], ["C", 0.1667, 0.8333, 0.1825], ["C", 0.0, 0.0, 0.1825], ["C", 0.1667, 0.3333, 0.1825], ["C", 0.3333, 0.6667, 0.1825], ["C", 0.3333, 0.1667, 0.1825], ["C", 0.5, 0.5, 0.1825], ["C", 0.6667, 0.8333, 0.1825], ["C", 0.5, 1.0, 0.1825], ["C", 0.6667, 0.3333, 0.1825], ["C", 0.8333, 0.6667, 0.1825], ["C", 0.8333, 0.1667, 0.1825], ["Si", 1.0, 0.5, 0.2247], ["Si", 0.1667, 0.8333, 0.2247], ["Si", 0.0, 0.0, 0.2247], ["Si", 0.1667, 0.3333, 0.2247], ["Si", 0.3333, 0.6667, 0.2247], ["Si", 0.3333, 0.1667, 0.2247], ["Si", 0.5, 0.5, 0.2247], ["Si", 0.6667, 0.8333, 0.2247], ["Si", 0.5, 1.0, 0.2247], ["Si", 0.6667, 0.3333, 0.2247], ["Si", 0.8333, 0.6667, 0.2247], ["Si", 0.8333, 0.1667, 0.2247], ["C", 0.1667, 0.6667, 0.2388], ["C", 0.3333, 0.0, 0.2388], ["C", 0.1667, 0.1667, 0.2388], ["C", 0.3333, 0.5, 0.2388], ["C", 0.5, 0.8333, 0.2388], ["C", 0.5, 0.3333, 0.2388], ["C", 0.6667, 0.6667, 0.2388], ["C", 0.8333, 0.0, 0.2388], ["C", 0.6667, 0.1667, 0.2388], ["C", 0.8333, 0.5, 0.2388], ["C", 0.0, 0.8333, 0.2388], ["C", 0.0, 0.3333, 0.2388], ["H", 0.1667, 0.6667, 0.2627], ["H", 0.3333, 0.0, 0.2627], ["H", 0.1667, 0.1667, 0.2627], ["H", 0.3333, 0.5, 0.2627], ["H", 0.5, 0.8333, 0.2627], ["H", 0.5, 0.3333, 0.2627], ["H", 0.6667, 0.6667, 0.2627], ["H", 0.8333, 0.0, 0.2627], ["H", 0.6667, 0.1667, 0.2627], ["H", 0.8333, 0.5, 0.2627], ["H", 0.0, 0.8333, 0.2627], ["H", 0.0, 0.3333, 0.2627], ["O", 0.9442, 0.7763, 0.6961], ["O", 0.3932, 0.7688, 0.7588], ["O", 0.3266, 0.1449, 0.963], ["O", 0.3974, 0.0091, 0.7556], ["O", 0.0283, 0.0788, 0.8587], ["O", 0.7895, 0.2961, 0.813], ["Al", 0.537, 0.7154, 0.9391], ["Ga", 0.205, 0.1638, 0.8371], ["O", 0.6669, 0.8571, 0.9652], ["Al", 0.362, 0.5883, 0.7638], ["Al", 0.7257, 0.9313, 0.7846], ["O", 0.4997, 0.5489, 0.7548], ["Al", 0.0595, 0.8133, 0.7277], ["O", 0.196, 0.4416, 0.7493], ["O", 0.6655, 0.4655, 0.7352], ["O", 0.672, 0.8208, 0.6526], ["Al", 0.8707, 0.953, 0.8402], ["O", 0.8932, 0.5275, 0.8373], ["O", 0.0285, 0.3272, 0.8035], ["O", 0.9948, 0.0034, 0.9621], ["Al", 0.8475, 0.2222, 0.784], ["O", 0.1863, 0.653, 0.9086], ["O", 0.8457, 0.0429, 0.8111], ["Al", 0.6239, 0.6937, 0.8837], ["O", 0.4463, 0.8494, 0.6959], ["O", 0.8738, 0.3435, 0.7506], ["O", 0.0479, 0.9149, 0.9075], ["O", 0.7098, 0.8665, 0.8618], ["O", 0.6743, 0.1344, 0.9182], ["Al", 0.0226, 0.3375, 0.7328], ["O", 0.1988, 0.83, 0.9625], ["Ga", 0.5334, 0.8184, 0.8434], ["O", 0.028, 0.5207, 0.9637], ["O", 0.3495, 0.1845, 0.6461], ["O", 0.4568, 0.3276, 0.6923], ["Al", 0.515, 0.4761, 0.7173], ["O", 0.998, 0.1798, 0.7552], ["Al", 0.862, 0.8548, 0.6723], ["O", 0.1691, 0.273, 0.9132], ["O", 0.8463, 0.6876, 0.648], ["O", 0.477, 0.0155, 0.649], ["Al", 0.1651, 0.3146, 0.7819], ["O", 0.4791, 0.6269, 0.8517], ["Al", 0.3868, 0.1585, 0.7755], ["Al", 0.0126, 0.17, 0.6737], ["O", 0.9976, 0.7381, 0.7624], ["O", 0.2304, 0.1851, 0.797], ["O", 0.3679, 0.2568, 0.7458], ["Al", 0.3477, 0.004, 0.9487], ["O", 0.9844, 0.299, 0.6956], ["Al", 0.4939, 0.7321, 0.6754], ["O", 0.1622, 0.3149, 0.6467], ["Al", 0.3258, 0.3239, 0.6648], ["O", 0.4376, 0.0316, 0.8103], ["Al", 0.0718, 0.2424, 0.879], ["Al", 0.2805, 0.1481, 0.7142], ["O", 0.7343, 0.5724, 0.7952], ["Al", 0.7689, 0.2503, 0.8893], ["Al", 0.4897, 0.9507, 0.7819], ["Al", 0.1929, 0.946, 0.8864], ["O", 0.854, 0.161, 0.9645], ["O", 0.722, 0.7557, 0.9186], ["Al", 0.9557, 0.013, 0.7364], ["O", 0.4989, 0.0031, 0.9648], ["Al", 0.513, 0.9814, 0.8967], ["O", 0.4646, 0.4802, 0.6462], ["Al", 0.8786, 0.7507, 0.7855], ["O", 0.6825, 0.0571, 0.7695], ["Al", 0.3062, 0.5058, 0.8374], ["Al", 0.5912, 0.4677, 0.7702], ["Al", 0.7703, 0.3878, 0.7244], ["Al", 0.0281, 0.1796, 0.9445], ["Al", 0.7106, 0.4592, 0.9381], ["O", 0.4893, 0.5212, 0.9616], ["O", 0.4525, 0.5917, 0.9084], ["O", 0.9886, 0.0048, 0.6484], ["Ga", 0.4844, 0.1372, 0.8435], ["O", 0.2296, 0.3347, 0.8544], ["O", 0.116, 0.0013, 0.7333], ["O", 0.913, 0.8183, 0.8247], ["O", 0.5887, 0.3426, 0.8474], ["Ga", 0.8469, 0.3313, 0.6724], ["O", 0.1949, 0.7892, 0.711], ["Al", 0.9684, 0.6505, 0.6713], ["O", 0.3629, 0.0559, 0.6953], ["O", 0.1595, 0.8132, 0.6505], ["Ga", 0.3722, 0.4107, 0.9263], ["O", 0.6755, 0.2429, 0.6986], ["O", 0.7776, 0.4157, 0.902], ["O", 0.8874, 0.0595, 0.9181], ["O", 0.3155, 0.4883, 0.7989], ["O", 0.1648, 0.3235, 0.9654], ["O", 0.8546, 0.1802, 0.6489], ["O", 0.3456, 0.6735, 0.9629], ["O", 0.6652, 0.3235, 0.6475], ["Al", 0.9005, 0.8979, 0.926], ["O", 0.2978, 0.0883, 0.8591], ["Al", 0.921, 0.6931, 0.8516], ["O", 0.5507, 0.3099, 0.7901], ["Al", 0.7116, 0.0202, 0.9395], ["O", 0.557, 0.871, 0.9182], ["O", 0.3526, 0.6842, 0.6488], ["O", 0.6113, 0.1164, 0.8673], ["O", 0.6657, 0.3262, 0.9639], ["O", 0.8092, 0.6236, 0.9601], ["Al", 0.9728, 0.4068, 0.8335], ["Al", 0.3636, 0.8648, 0.7292], ["Al", 0.7154, 0.4115, 0.8157], ["O", 0.1847, 0.2124, 0.6925], ["O", 0.5442, 0.4039, 0.9136], ["O", 0.8899, 0.9985, 0.6994], ["O", 0.8282, 0.8699, 0.7642], ["O", 0.7428, 0.624, 0.8699], ["O", 0.4991, 0.6101, 0.6993], ["O", 0.4017, 0.8425, 0.866], ["Al", 0.5182, 0.2044, 0.6741], ["O", 0.168, 0.5517, 0.8457], ["O", 0.8977, 0.5056, 0.698], ["Al", 0.3242, 0.8939, 0.6743], ["O", 0.9373, 0.2959, 0.8702], ["Al", 0.2142, 0.6949, 0.8718], ["Al", 0.1818, 0.6582, 0.9461], ["Al", 0.6505, 0.4397, 0.8807], ["O", 0.5541, 0.8393, 0.8034], ["O", 0.9816, 0.5078, 0.6477], ["O", 0.1073, 0.7808, 0.8642], ["O", 0.3508, 0.9859, 0.9095]]}, "definitions": "The barrier for holes is the channel's valence edge less the insulator's, and that for electrons is the insulator's conduction edge less the channel's. By our own rule, the glass's valence edge passes over one filled level for every 20 anions, which in oxides usually puts it 0.2 to 0.7 eV under the highest, and with nitrogen can put it further. Its conduction edge passes over up to as many empty levels that are spread over fewer than ten atoms.", "notes_on_the_results": {"known_limit": "Against 12 measured cases on GaN and SiC, ten of this method's conduction edges were within about 0.8 eV, as often high as low. MgO's was about 3 eV too low, and that of an oxide of Al and Ti 1.5 eV too high. So a change in the barrier for electrons between insulators was no better than predicting none. "}, "run_times": ["r²SCAN and HSE06 on the channel's crystal (8 atoms): 8 s on 16 vCPUs (Intel Xeon).", "melt, quench and vibrations of the glass with PET-MAD, 6 runs (125 atoms): 2,882 to 3,469 s each on 4 vCPUs (AMD EPYC).", "r²SCAN relaxation of the glass in the DFT code, 6 runs (125 atoms): 82 to 259 s each on 16 vCPUs (AMD EPYC).", "levels of the glass in the DFT code, once with HSE06 and twice with dielectric-dependent PBE0, 6 runs (125 atoms): 186 to 327 s each on 16 vCPUs (AMD EPYC).", "melt and quench of the insulator on the channel with PET-MAD, 10 runs (295 atoms): 742 to 1,776 s each on 16 vCPUs (AMD EPYC, Intel Xeon).", "r²SCAN relaxation of the stack in the DFT code, 10 runs (391 atoms): 136 to 363 s each on 16 vCPUs (AMD EPYC, Intel Xeon)."]}